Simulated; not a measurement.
{"material": "amorphous La₂Si₂O₇ on Si", "family": "amorphous insulators on silicon, germanium and other cubic channels", "design": {"channel": "Si", "host": "Si", "guest": "La", "share": 0.5, "nitrogen": 0}, "what": "one periodic stack of amorphous La₂Si₂O₇ and Si(001), with two interfaces", "formula": "La20O86Si108", "method": "A stack is periodic, with two abrupt interfaces on Si(001), and has no native oxide, interlayer, hydrogen or fixed charge. The insulator has just enough extra anions to take the electrons of the faces' cut bonds. The insulator was melted and quenched between the faces by the learned potential PET-MAD, with every mass set to 25 u, under restraints that keep the channel whole, its back bonds free of anions, the anions apart and the film unpolarised. Then r²SCAN relaxed it for up to about eight steps at one k-point, with the channel's inner planes held, and lined up the two sides by the potentials at their atoms. The insulator's edges are medians over 6 cells of the glass alone, which PET-MAD quenched and r²SCAN relaxed. They are from PBE0 with 1/ε∞ of exact exchange, in one snapshot of PET-MAD's zero-point and 300 K vibrations. The channel's edges are HSE06's at r²SCAN's lattice, with the valence edge raised as spin–orbit coupling raises r²SCAN's. The code is our DFT code, but for the channel's lattice and spin–orbit shift and the glass's ε∞, which are VASP's.", "check_against_measurements": {"summary": "This method failed its check, against internal photoemission from one group on 12 channels and photoemission from seven groups on silicon. Between channels, a change in the insulator's conduction edge over the channel's valence edge was 0.68 eV off (root mean square), where 0.5 was allowed and predicting no change gives 0.70. A change of insulator was 0.69 eV off for electrons, against 0.64, and 0.87 for holes, against 0.92. Without silica, both were about twice as far off as predicting no change. Against internal photoemission, the conduction edges of insulators other than silica lay 0.5 eV too low on silicon, on average, and 0.5 eV too high on germanium. Barriers for holes were 0.7 eV too high on average, and Al₂O₃'s and HfO₂'s on silicon 0.9 to 2.3 eV too high. Nine of the alloy channels weren't compared, SiGe among them. The channel's gap, which the barrier for electrons subtracts, is unchecked, as are the density, the permittivity and the bonds.", "properties": {}}, "caveats": ["The potential feels no long-range field, and it sets where the ions near the interface end up, and so the interface's dipole. Melting eight pairs again in r²SCAN moved their mean barriers by up to 0.7 eV, and the standard errors leave that out.", "A stack has a gap if r²SCAN gives it over 0.3 eV at its one k-point. The others are averaged in, and the mean is unsound if they are the majority.", "By our own rule, a cell is partly crystallised if its cations' strongest Bragg peak is over half a perfect crystal's. Glassy ones have 0.15 to 0.4 of it, and some lie between.", "The hybrid's gaps of these glasses can miss those of real films by about 2 eV either way. Silica's is 9.9 eV against a measured 8.9 (Afanas'ev and Stesmans, 2000)."], "against_photoemission": "This very pair wasn't compared. In the check's AlLaO₃ on Si, the insulator's conduction edge over the channel's valence edge is within 0.1 eV of one group's measured value, and the barrier for holes is 0.36 eV above what follows from that group's gap of the insulator. In the check's Si₀.₆Hf₀.₄O₂ on Si, the insulator's conduction edge over the channel's valence edge is 0.28 eV above one group's measured value, and the barrier for holes is 1.22 eV above one group's measured value. In the check's LaLuO₃ on Si, the insulator's conduction edge over the channel's valence edge is 0.12 eV below one group's measured value, and the barrier for holes is 0.21 eV above what follows from that group's gap of the insulator. In the check's LaScO₃ on Si, the insulator's conduction edge over the channel's valence edge is 0.18 eV below one group's measured value, and the barrier for holes is within 0.1 eV of what follows from that group's gap of the insulator. In the check's SiO₂ on Si, the insulator's conduction edge over the channel's valence edge is 0.11 eV below the median of 3 series of measurements (whose values span 0.2 eV), and the barrier for holes is 1.13 eV above the median of 5 series of measurements (whose values span 0.5 eV). This design may miss by another amount.", "this_stack": {"electron_barrier_ev": 2.196, "hole_barrier_ev": 3.444, "r2scan_gap_at_one_k_point_ev": 1.176}, "mean_of_all_stacks": {"electron_barrier_ev": 2.336, "hole_barrier_ev": 3.301, "percent_with_a_gap": 80.0}, "partly_crystallised": false, "strongest_bragg_peak_of_the_cations": 0.235, "mean_atom_of_the_channel_faces": {"bonds_to_insulator_anions": 2.0, "bonds_to_insulator_cations": 0.0, "bonds_along_the_face": 0.0, "share_with_under_four_bonds": 0.0}, "largest_force_left_ev_angstrom": 0.372, "quench_ps": 13.8, "structure_from_learned_potential": {"lattice_angstrom": [[10.88, 0.0, 0.0], [0.0, 10.88, 0.0], [0.0, 0.0, 32.109]], "sites_fractional": [["Si", 0.9752, 0.9773, 0.4274], ["Si", 0.2781, 0.2701, 0.4231], ["Si", 0.0344, 0.517, 0.4227], ["Si", 0.2399, 0.7401, 0.4202], ["Si", 0.5231, 0.0347, 0.4239], ["Si", 0.727, 0.2431, 0.4294], ["Si", 0.4722, 0.4897, 0.4215], ["Si", 0.7659, 0.7671, 0.426], ["Si", 0.1303, 0.3704, 0.3805], ["Si", 0.3873, 0.1369, 0.379], ["Si", 0.1241, 0.8844, 0.3824], ["Si", 0.3773, 0.6313, 0.3778], ["Si", 0.6234, 0.3794, 0.3839], ["Si", 0.8727, 0.1303, 0.387], ["Si", 0.6276, 0.8816, 0.384], ["Si", 0.8775, 0.6243, 0.3847], ["Si", 0.9989, 0.2475, 0.3406], ["Si", 0.2541, 0.0066, 0.34], ["Si", 0.0006, 0.7516, 0.3401], ["Si", 0.2505, 0.5004, 0.3378], ["Si", 0.5074, 0.258, 0.3371], ["Si", 0.7533, 0.0037, 0.3406], ["Si", 0.5067, 0.7564, 0.3391], ["Si", 0.7514, 0.5024, 0.341], ["Si", 0.125, 0.125, 0.2965], ["Si", 0.375, 0.375, 0.2965], ["Si", 0.125, 0.625, 0.2965], ["Si", 0.375, 0.875, 0.2965], ["Si", 0.625, 0.125, 0.2965], ["Si", 0.875, 0.375, 0.2965], ["Si", 0.625, 0.625, 0.2965], ["Si", 0.875, 0.875, 0.2965], ["Si", 0.0, 0.0, 0.2541], ["Si", 0.25, 0.25, 0.2541], ["Si", 0.0, 0.5, 0.2541], ["Si", 0.25, 0.75, 0.2541], ["Si", 0.5, 0.0, 0.2541], ["Si", 0.75, 0.25, 0.2541], ["Si", 0.5, 0.5, 0.2541], ["Si", 0.75, 0.75, 0.2541], ["Si", 0.125, 0.375, 0.2118], ["Si", 0.375, 0.125, 0.2118], ["Si", 0.125, 0.875, 0.2118], ["Si", 0.375, 0.625, 0.2118], ["Si", 0.625, 0.375, 0.2118], ["Si", 0.875, 0.125, 0.2118], ["Si", 0.625, 0.875, 0.2118], ["Si", 0.875, 0.625, 0.2118], ["Si", 0.0, 0.25, 0.1694], ["Si", 0.25, 0.0, 0.1694], ["Si", 0.0, 0.75, 0.1694], ["Si", 0.25, 0.5, 0.1694], ["Si", 0.5, 0.25, 0.1694], ["Si", 0.75, 0.0, 0.1694], ["Si", 0.5, 0.75, 0.1694], ["Si", 0.75, 0.5, 0.1694], ["Si", 0.125, 0.125, 0.1271], ["Si", 0.375, 0.375, 0.1271], ["Si", 0.125, 0.625, 0.1271], ["Si", 0.375, 0.875, 0.1271], ["Si", 0.625, 0.125, 0.1271], ["Si", 0.875, 0.375, 0.1271], ["Si", 0.625, 0.625, 0.1271], ["Si", 0.875, 0.875, 0.1271], ["Si", 0.0025, 0.9952, 0.0851], ["Si", 0.251, 0.2467, 0.0828], ["Si", 0.0005, 0.4985, 0.0838], ["Si", 0.252, 0.7477, 0.0844], ["Si", 0.5001, 0.9993, 0.0824], ["Si", 0.7496, 0.2501, 0.0842], ["Si", 0.5034, 0.4963, 0.0856], ["Si", 0.7486, 0.7518, 0.0861], ["Si", 0.1184, 0.3681, 0.04], ["Si", 0.3765, 0.1216, 0.0377], ["Si", 0.1262, 0.8678, 0.0416], ["Si", 0.3768, 0.6181, 0.0438], ["Si", 0.6275, 0.376, 0.0412], ["Si", 0.8701, 0.1159, 0.0443], ["Si", 0.6267, 0.87, 0.0411], ["Si", 0.8718, 0.6276, 0.0445], ["Si", 0.0078, 0.2136, 0.0005], ["Si", 0.2281, 0.0085, 0.9977], ["Si", 0.9755, 0.7644, 0.0005], ["Si", 0.2649, 0.4806, 0.0019], ["Si", 0.486, 0.2722, 0.9979], ["Si", 0.7706, 0.976, 0.9991], ["Si", 0.5217, 0.7198, 0.0017], ["Si", 0.7382, 0.521, 0.0007], ["O", 0.1173, 0.1122, 0.9884], ["O", 0.0225, 0.3929, 0.6108], ["La", 0.694, 0.1604, 0.9012], ["O", 0.7733, 0.3191, 0.4716], ["Si", 0.6594, 0.4165, 0.8543], ["O", 0.2103, 0.366, 0.7161], ["O", 0.266, 0.6761, 0.797], ["La", 0.9016, 0.9069, 0.5252], ["O", 0.8351, 0.7893, 0.9061], ["O", 0.3546, 0.419, 0.527], ["O", 0.7748, 0.202, 0.6245], ["O", 0.6175, 0.8378, 0.5955], ["O", 0.0421, 0.3467, 0.8411], ["Si", 0.9713, 0.7371, 0.9053], ["O", 0.5635, 0.7129, 0.7764], ["La", 0.6411, 0.7284, 0.9069], ["O", 0.5282, 0.0544, 0.8661], ["O", 0.0544, 0.6151, 0.7586], ["O", 0.8881, 0.0965, 0.8684], ["La", 0.4331, 0.5781, 0.8205], ["O", 0.3637, 0.3932, 0.4373], ["La", 0.0463, 0.0504, 0.9127], ["O", 0.8132, 0.477, 0.9607], ["O", 0.5853, 0.9944, 0.7036], ["O", 0.7196, 0.0269, 0.9558], ["O", 0.69, 0.512, 0.5175], ["O", 0.4533, 0.9505, 0.5466], ["Si", 0.007, 0.3404, 0.564], ["O", 0.8696, 0.8696, 0.4432], ["O", 0.7167, 0.2867, 0.5509], ["O", 0.0355, 0.4799, 0.4708], ["O", 0.0766, 0.8367, 0.8933], ["O", 0.1572, 0.812, 0.6212], ["O", 0.5191, 0.5664, 0.4631], ["La", 0.1934, 0.5141, 0.6345], ["O", 0.2675, 0.5963, 0.7196], ["O", 0.4153, 0.4312, 0.7597], ["O", 0.3447, 0.5746, 0.8839], ["O", 0.6781, 0.4467, 0.8048], ["O", 0.981, 0.3031, 0.7457], ["Si", 0.8012, 0.1812, 0.5755], ["O", 0.3353, 0.1689, 0.5484], ["La", 0.6269, 0.4078, 0.7346], ["La", 0.3852, 0.3877, 0.9103], ["O", 0.6304, 0.1319, 0.4421], ["O", 0.8432, 0.5212, 0.7358], ["O", 0.373, 0.3767, 0.9888], ["La", 0.6879, 0.993, 0.6382], ["O", 0.1423, 0.6272, 0.5701], ["Si", 0.1164, 0.2537, 0.7301], ["O", 0.3121, 0.351, 0.6039], ["La", 0.4265, 0.8618, 0.7365], ["O", 0.4265, 0.9489, 0.8034], ["La", 0.9741, 0.1372, 0.8045], ["Si", 0.5298, 0.1247, 0.7201], ["O", 0.4407, 0.979, 0.4599], ["La", 0.279, 0.7472, 0.9186], ["Si", 0.5059, 0.815, 0.5649], ["Si", 0.9523, 0.6086, 0.7194], ["O", 0.1484, 0.1325, 0.8525], ["O", 0.1731, 0.3045, 0.9097], ["La", 0.8969, 0.3508, 0.6716], ["O", 0.469, 0.7641, 0.9571], ["La", 0.9965, 0.4391, 0.9277], ["O", 0.1927, 0.8188, 0.7366], ["Si", 0.5073, 0.9222, 0.8447], ["O", 0.0274, 0.0099, 0.4735], ["La", 0.2531, 0.9918, 0.4902], ["Si", 0.4098, 0.0668, 0.5772], ["Si", 0.3028, 0.8578, 0.6223], ["Si", 0.1911, 0.6808, 0.7547], ["Si", 0.6903, 0.7743, 0.7947], ["O", 0.9184, 0.7527, 0.7131], ["O", 0.5344, 0.2497, 0.951], ["O", 0.3418, 0.8597, 0.6696], ["O", 0.9406, 0.7809, 0.5797], ["O", 0.7924, 0.6855, 0.8131], ["O", 0.792, 0.3737, 0.8718], ["O", 0.2731, 0.7662, 0.4686], ["O", 0.9493, 0.2368, 0.9545], ["O", 0.8552, 0.9569, 0.6841], ["O", 0.382, 0.7679, 0.591], ["La", 0.3998, 0.1702, 0.8038], ["O", 0.2961, 0.3289, 0.8416], ["O", 0.8869, 0.8816, 0.9881], ["O", 0.1693, 0.1664, 0.7665], ["O", 0.406, 0.4558, 0.6766], ["O", 0.2352, 0.1892, 0.4617], ["O", 0.3024, 0.9997, 0.605], ["O", 0.9661, 0.9653, 0.7538], ["O", 0.4504, 0.8105, 0.8723], ["O", 0.5533, 0.3123, 0.8606], ["O", 0.218, 0.5353, 0.9579], ["O", 0.5506, 0.2301, 0.6854], ["Si", 0.6145, 0.6259, 0.496], ["O", 0.6025, 0.5411, 0.8759], ["La", 0.5444, 0.3378, 0.6266], ["O", 0.6328, 0.6235, 0.984], ["Si", 0.2912, 0.3165, 0.5552], ["O", 0.2474, 0.951, 0.9519], ["O", 0.1428, 0.3341, 0.5431], ["O", 0.3898, 0.0872, 0.7329], ["O", 0.7022, 0.4221, 0.6671], ["O", 0.1406, 0.6265, 0.4255], ["Si", 0.3297, 0.4569, 0.7196], ["La", 0.1054, 0.9698, 0.6949], ["La", 0.905, 0.5092, 0.8132], ["O", 0.7141, 0.7154, 0.472], ["O", 0.1206, 0.8617, 0.5389], ["O", 0.5193, 0.1239, 0.6034], ["O", 0.9856, 0.6069, 0.8804], ["O", 0.085, 0.178, 0.6873], ["O", 0.9471, 0.2027, 0.5644], ["O", 0.5856, 0.1934, 0.7619], ["La", 0.2122, 0.5581, 0.501], ["O", 0.7427, 0.8636, 0.7573], ["O", 0.539, 0.7124, 0.5289], ["Si", 0.0876, 0.7668, 0.5766], ["O", 0.0116, 0.6987, 0.9554], ["Si", 0.8624, 0.8862, 0.7286], ["Si", 0.1645, 0.2818, 0.8595], ["Si", 0.773, 0.3866, 0.5171], ["O", 0.7773, 0.0401, 0.5633], ["O", 0.6457, 0.8643, 0.8337], ["O", 0.0161, 0.548, 0.6787], ["O", 0.907, 0.4195, 0.5369]]}, "structure_after_r2scan": {"lattice_angstrom": [[10.88, 0.0, 0.0], [0.0, 10.88, 0.0], [0.0, 0.0, 32.109]], "sites_fractional": [["Si", 0.9715, 0.9762, 0.425], ["Si", 0.2744, 0.2687, 0.4216], ["Si", 0.0316, 0.5137, 0.4205], ["Si", 0.2338, 0.7394, 0.4185], ["Si", 0.5222, 0.0329, 0.4232], ["Si", 0.7234, 0.2419, 0.427], ["Si", 0.4685, 0.4895, 0.4198], ["Si", 0.7609, 0.7671, 0.4246], ["Si", 0.1278, 0.3688, 0.3788], ["Si", 0.3854, 0.1349, 0.3789], ["Si", 0.1203, 0.884, 0.3807], ["Si", 0.3743, 0.6327, 0.3769], ["Si", 0.6207, 0.3792, 0.3828], ["Si", 0.8704, 0.1305, 0.3859], ["Si", 0.6252, 0.8815, 0.383], ["Si", 0.8733, 0.6225, 0.3847], ["Si", 0.9974, 0.2462, 0.3395], ["Si", 0.2531, 0.0057, 0.3394], ["Si", 0.998, 0.749, 0.3396], ["Si", 0.2497, 0.4993, 0.3371], ["Si", 0.505, 0.2559, 0.3367], ["Si", 0.7522, 0.003, 0.3399], ["Si", 0.5057, 0.7557, 0.3384], ["Si", 0.7499, 0.5014, 0.3402], ["Si", 0.125, 0.125, 0.2965], ["Si", 0.375, 0.375, 0.2965], ["Si", 0.125, 0.625, 0.2965], ["Si", 0.375, 0.875, 0.2965], ["Si", 0.625, 0.125, 0.2965], ["Si", 0.875, 0.375, 0.2965], ["Si", 0.625, 0.625, 0.2965], ["Si", 0.875, 0.875, 0.2965], ["Si", 0.0, 0.0, 0.2541], ["Si", 0.25, 0.25, 0.2541], ["Si", 0.0, 0.5, 0.2541], ["Si", 0.25, 0.75, 0.2541], ["Si", 0.5, 0.0, 0.2541], ["Si", 0.75, 0.25, 0.2541], ["Si", 0.5, 0.5, 0.2541], ["Si", 0.75, 0.75, 0.2541], ["Si", 0.125, 0.375, 0.2118], ["Si", 0.375, 0.125, 0.2118], ["Si", 0.125, 0.875, 0.2118], ["Si", 0.375, 0.625, 0.2118], ["Si", 0.625, 0.375, 0.2118], ["Si", 0.875, 0.125, 0.2118], ["Si", 0.625, 0.875, 0.2118], ["Si", 0.875, 0.625, 0.2118], ["Si", 0.0, 0.25, 0.1694], ["Si", 0.25, 0.0, 0.1694], ["Si", 0.0, 0.75, 0.1694], ["Si", 0.25, 0.5, 0.1694], ["Si", 0.5, 0.25, 0.1694], ["Si", 0.75, 0.0, 0.1694], ["Si", 0.5, 0.75, 0.1694], ["Si", 0.75, 0.5, 0.1694], ["Si", 0.125, 0.125, 0.1271], ["Si", 0.375, 0.375, 0.1271], ["Si", 0.125, 0.625, 0.1271], ["Si", 0.375, 0.875, 0.1271], ["Si", 0.625, 0.125, 0.1271], ["Si", 0.875, 0.375, 0.1271], ["Si", 0.625, 0.625, 0.1271], ["Si", 0.875, 0.875, 0.1271], ["Si", 0.0031, 0.9938, 0.0857], ["Si", 0.2496, 0.2473, 0.0823], ["Si", 0.0002, 0.4981, 0.0834], ["Si", 0.2508, 0.7484, 0.0853], ["Si", 0.4995, 0.0001, 0.0826], ["Si", 0.7496, 0.2499, 0.0846], ["Si", 0.5031, 0.4963, 0.0855], ["Si", 0.7483, 0.7515, 0.086], ["Si", 0.1181, 0.3702, 0.0384], ["Si", 0.3727, 0.1182, 0.0374], ["Si", 0.1239, 0.8644, 0.042], ["Si", 0.3744, 0.6206, 0.0449], ["Si", 0.626, 0.3731, 0.0409], ["Si", 0.8709, 0.1149, 0.0457], ["Si", 0.6261, 0.8717, 0.0413], ["Si", 0.8693, 0.6254, 0.0439], ["Si", 0.0077, 0.2105, 0.0012], ["Si", 0.2231, 0.0028, 0.9973], ["Si", 0.9745, 0.761, 0.0], ["Si", 0.2674, 0.4853, 0.0014], ["Si", 0.4814, 0.2695, 0.9987], ["Si", 0.7744, 0.9751, 0.0001], ["Si", 0.5138, 0.726, 0.0026], ["Si", 0.7302, 0.5231, 0.0007], ["O", 0.1141, 0.1078, 0.9873], ["O", 0.0149, 0.4059, 0.6077], ["La", 0.6756, 0.1503, 0.9024], ["O", 0.7718, 0.3189, 0.4687], ["Si", 0.667, 0.4009, 0.8493], ["O", 0.1975, 0.3962, 0.7364], ["O", 0.2355, 0.6689, 0.8152], ["La", 0.9013, 0.9086, 0.5224], ["O", 0.8277, 0.7771, 0.9066], ["O", 0.3613, 0.3988, 0.5238], ["O", 0.7626, 0.2076, 0.622], ["O", 0.6164, 0.8311, 0.5946], ["O", 0.028, 0.3358, 0.8434], ["Si", 0.9652, 0.7237, 0.9053], ["O", 0.5717, 0.7007, 0.7727], ["La", 0.6388, 0.6968, 0.9087], ["O", 0.5241, 0.0434, 0.8598], ["O", 0.0606, 0.6361, 0.7576], ["O", 0.8691, 0.0878, 0.8706], ["La", 0.4325, 0.5854, 0.8207], ["O", 0.3582, 0.3946, 0.4354], ["La", 0.0209, 0.0271, 0.9158], ["O", 0.7886, 0.4923, 0.9561], ["O", 0.5573, 0.9959, 0.6959], ["O", 0.7244, 0.0278, 0.9567], ["O", 0.6874, 0.5115, 0.5146], ["O", 0.4422, 0.9384, 0.5476], ["Si", 0.0044, 0.3455, 0.5617], ["O", 0.8653, 0.8693, 0.4415], ["O", 0.7153, 0.2873, 0.5478], ["O", 0.0409, 0.4683, 0.4678], ["O", 0.0692, 0.8248, 0.8928], ["O", 0.1526, 0.7866, 0.6149], ["O", 0.5092, 0.5642, 0.4628], ["La", 0.1993, 0.5229, 0.6255], ["O", 0.293, 0.6251, 0.7375], ["O", 0.4274, 0.4383, 0.7573], ["O", 0.3922, 0.5689, 0.8891], ["O", 0.7253, 0.3956, 0.8018], ["O", 0.9669, 0.3199, 0.7552], ["Si", 0.7988, 0.1844, 0.5737], ["O", 0.3224, 0.1545, 0.5486], ["La", 0.6233, 0.3816, 0.7367], ["La", 0.3706, 0.3766, 0.9114], ["O", 0.6276, 0.1323, 0.4411], ["O", 0.8632, 0.5371, 0.7261], ["O", 0.3721, 0.3766, 0.9898], ["La", 0.6871, 0.991, 0.6344], ["O", 0.1547, 0.6253, 0.5575], ["Si", 0.1023, 0.2795, 0.7377], ["O", 0.3217, 0.3451, 0.6015], ["La", 0.4368, 0.8395, 0.731], ["O", 0.4348, 0.93, 0.7974], ["La", 0.9509, 0.1367, 0.8081], ["Si", 0.4938, 0.1188, 0.7149], ["O", 0.4445, 0.9751, 0.4602], ["La", 0.2792, 0.7393, 0.9176], ["Si", 0.5003, 0.806, 0.5662], ["Si", 0.9739, 0.6293, 0.7143], ["O", 0.1268, 0.1196, 0.8561], ["O", 0.1591, 0.3033, 0.9113], ["La", 0.9028, 0.3728, 0.6708], ["O", 0.4644, 0.7676, 0.957], ["La", 0.9542, 0.4136, 0.9196], ["O", 0.2108, 0.8397, 0.7534], ["Si", 0.5203, 0.9081, 0.8383], ["O", 0.026, 0.0086, 0.4707], ["La", 0.2526, 0.9887, 0.4875], ["Si", 0.3992, 0.0553, 0.5777], ["Si", 0.2883, 0.8465, 0.6234], ["Si", 0.1942, 0.6997, 0.7687], ["Si", 0.7005, 0.7682, 0.7873], ["O", 0.942, 0.7728, 0.7063], ["O", 0.5227, 0.2442, 0.9506], ["O", 0.3058, 0.8485, 0.6726], ["O", 0.9441, 0.7596, 0.5681], ["O", 0.8092, 0.6826, 0.8024], ["O", 0.7725, 0.3461, 0.8799], ["O", 0.2687, 0.7643, 0.4666], ["O", 0.9377, 0.2275, 0.9567], ["O", 0.841, 0.9731, 0.6815], ["O", 0.3842, 0.7591, 0.5963], ["La", 0.3871, 0.1511, 0.8053], ["O", 0.2821, 0.3069, 0.8428], ["O", 0.8925, 0.8839, 0.9868], ["O", 0.1525, 0.1676, 0.7674], ["O", 0.3529, 0.4807, 0.6766], ["O", 0.2336, 0.1903, 0.4611], ["O", 0.2975, 0.9898, 0.6082], ["O", 0.9594, 0.9778, 0.7524], ["O", 0.4696, 0.7952, 0.8668], ["O", 0.5405, 0.3212, 0.8544], ["O", 0.2372, 0.5442, 0.9563], ["O", 0.5037, 0.2364, 0.6846], ["Si", 0.6077, 0.6248, 0.4947], ["O", 0.635, 0.5447, 0.8586], ["La", 0.546, 0.3259, 0.6235], ["O", 0.6208, 0.6244, 0.9868], ["Si", 0.2916, 0.3059, 0.5537], ["O", 0.238, 0.9397, 0.9519], ["O", 0.1435, 0.3346, 0.5434], ["O", 0.3569, 0.0711, 0.7288], ["O", 0.692, 0.4053, 0.6708], ["O", 0.1352, 0.6254, 0.4229], ["Si", 0.3183, 0.4787, 0.725], ["La", 0.1479, 0.0071, 0.7115], ["La", 0.9226, 0.5109, 0.8048], ["O", 0.7031, 0.7167, 0.47], ["O", 0.1236, 0.8738, 0.5374], ["O", 0.5111, 0.1175, 0.6017], ["O", 0.9765, 0.5958, 0.8793], ["O", 0.0789, 0.2231, 0.6915], ["O", 0.9453, 0.2077, 0.5649], ["O", 0.5543, 0.1747, 0.7582], ["La", 0.2264, 0.5387, 0.4938], ["O", 0.7428, 0.8541, 0.7474], ["O", 0.5312, 0.7038, 0.5296], ["Si", 0.0922, 0.7589, 0.5679], ["O", 0.0086, 0.6923, 0.9554], ["Si", 0.8678, 0.8962, 0.7229], ["Si", 0.1496, 0.2678, 0.8622], ["Si", 0.7713, 0.3872, 0.5138], ["O", 0.777, 0.0424, 0.562], ["O", 0.6604, 0.8636, 0.8253], ["O", 0.0466, 0.5624, 0.6765], ["O", 0.906, 0.4201, 0.5329]]}, "definitions": "The barrier for holes is the channel's valence edge less the insulator's, and that for electrons is the insulator's conduction edge less the channel's. By our own rule, the glass's valence edge passes over one filled level for every 20 anions, which in oxides usually puts it 0.2 to 0.7 eV under the highest, and with nitrogen can put it further. Its conduction edge passes over up to as many empty levels that are spread over fewer than ten atoms.", "run_times": ["r²SCAN and HSE06 on the channel's crystal in our DFT code (8 atoms): 26 s on 16 vCPUs (Intel Xeon).", "melt, quench and vibrations of the glass with PET-MAD, 6 runs (99 atoms): 2,179 to 2,580 s each on 4 vCPUs (AMD EPYC).", "r²SCAN relaxation of the glass in our DFT code, 6 runs (99 atoms): 121 to 336 s each on 16 vCPUs (AMD EPYC, Intel Xeon).", "levels of the glass in our DFT code, once with HSE06 and twice with dielectric-dependent PBE0, 6 runs (99 atoms): 197 to 767 s each on 16 vCPUs (AMD EPYC, Intel Xeon).", "melt and quench of the insulator on the channel with PET-MAD, 10 runs (214 atoms): 912 to 1,301 s each on 16 vCPUs (AMD EPYC).", "r²SCAN relaxation of the stack in our DFT code, 10 runs (214 atoms): 134 to 313 s each on 16 vCPUs (AMD EPYC, Intel Xeon)."]}